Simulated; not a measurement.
{"formula": "SrYb(CN2)Br2", "space_group": "Cm", "property": "refractive index and optical absorption", "method": {"name": "r²SCAN by independent particles, moved to HSE06's gap, without excitons, local fields, phonons or spin–orbit coupling", "program": "dft", "known_error": "We have no test on compounds of ytterbium, and in our tests on 54 other crystals with direct gaps over 1.2 eV, it missed the refractive index measured below the gap by 3% on average."}, "notes": ["The onsets share the error of HSE06's gap. In our tests on two compounds of divalent ytterbium, HSE06's gap without spin–orbit coupling was 0.3 and 0.85 eV narrower than the measured one.", "HSE06 puts ytterbium's filled 4f levels too high, so a gap that starts from them is too narrow, and far too narrow with the coupling.", "The remaining notes are on the crystal's structure and ground state.", "r²SCAN binds trivalent Yb too weakly, by about 0.6 eV for each Yb atom beyond its usual error, and divalent YbCl₂ by 0.4, in our tests against measurement.", "r²SCAN puts ytterbium's filled 4f states too high, so the real gap may be much wider than r²SCAN's.", "With spin–orbit coupling a gap in r²SCAN is usually too narrow, so it needn't be nearer the real one than the gap without."], "caution": "Some of these results are doubtful; see the notes after them.", "structure": {"cell": {"a": 9.752, "b": 4.179, "c": 7.426, "beta": 97.51}, "sites": [["Sr", "2a", 0, 0, 0], ["Yb", "2a", 0.3663, 0, 0.5738], ["C", "2a", 0.6806, 0, 0.7728], ["N", "2a", 0.5643, 0, 0.8198], ["N", "2a", 0.7969, 0, 0.7245], ["Br", "2a", 0.0548, 0, 0.4437], ["Br", "2a", 0.3102, 0, 0.1469]], "relaxed_in": "r²SCAN", "starting_structure": "a calculated one from the Open Quantum Materials Database"}, "values": {"refractive_index_at_long_wavelengths": 1.88, "electronic_permittivity": 3.52, "refractive_index_at_589_nm": 1.93, "refractive_index_at_589_nm_by_polarisation": {"at 22° from c": 1.85, "along b": 1.86, "at 15° from a": 2.09}, "birefringence_at_long_wavelengths": 0.218, "birefringence_at_589_nm": 0.236, "abbe_number": 17, "onset_of_direct_absorption_at_1_per_μm_eV": 3.27, "onset_above_band_gap_eV": 0.36, "onset_of_direct_absorption_at_10_per_μm_eV": 3.42, "direct_absorption_at_589_nm_per_μm": 0, "efficiency_of_an_ideal_solar_cell_0.5_μm_thick_by_direct_absorption_percent": 2.6}, "ground_state": {"method": "r²SCAN", "program": "dft", "energy_above_hull_meV_per_atom": 34, "magnetic_order": "none"}, "notes_on_the_results": {"notes": ["The shift to HSE06's gap, of 2.04 eV, is probably set by d or f levels. It would then be false for the other transitions, and this spectrum far from the real one.", "Every transition is moved up by 2.04 eV, which makes the least direct gap 2.97 eV, as in HSE06. The band gap in HSE06 is 2.91 eV, and without phonons nothing is absorbed between the two.", "The transition across r²SCAN's least direct gap, at Γ, is weak: its Kane energy 2|p|²/m is 0.02 eV, as a mean over polarisations. That is summed over the 7 transitions within about 0.03 eV of the lowest. No transition at that point up to 3.0 eV higher has a mean Kane energy of 1 eV.", "The polarisations' onsets lie close together: their spread, from where one reaches 1 per μm to where all do, is 0.07 eV.", "Up to 10 eV, the mean ε₂, smoothed by 0.1 eV, has peaks of 2.1 at 3.6 eV and 1.3 at 4.1 eV.", "Sunlight (AM1.5G) offers 2.4 mA/cm² above the band gap of 2.91 eV, of which a film 500 nm thick on a mirror, with no reflection at its front, absorbs 1.1 by direct transitions. With only the radiative loss of a perfect absorber with that gap, a film's efficiency would be 2.6%. That is as uncertain as the absorption near the edge.", "The shift exceeds the gap that it corrects, so the strength of the absorption near the edge is uncertain. Local fields, which are strong in a molecule or a molecular ion, would lower the index most along its bonds, and can halve the birefringence. r²SCAN misplaces the f levels of Yb, so the transitions from or to them are unreliable.", "Spin–orbit coupling, which is left out, narrows the least direct gap by 0.62 eV, and may move the onsets by as much. The Abbe number would be lower, with the edge so near to blue light. A solar cell's efficiency could be far from this one."]}, "run_times": {"this_property": ["HSE06 single point with band energies (7 atoms, 98 k-points, bands at 7 k-points): 2.6 min on 16 vCPUs (Intel Xeon).", "r²SCAN single point with independent-particle optics (7 atoms, 225 k-points, 70 bands, k·p interpolation between the k-points): 74 s on 4 vCPUs (Intel Xeon).", "r²SCAN single point with independent-particle optics (7 atoms, 225 k-points, 1 k-point for the optics, 21 empty bands): 42 s on 4 vCPUs (Intel Xeon).", "Together these used 50 vCPU-minutes."]}}